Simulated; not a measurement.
{"formula": "BeCN2", "space_group": "I-4m2", "property": "Pockels effect", "method": {"name": "r²SCAN perturbation theory for χ⁽²⁾, the Raman tensors, the Born charges and the vibrations at Γ, in a clamped cell at 0 K and at low optical frequency", "program": "The DFT code, with our own scripts for combining those by Veithen, Gonze and Ghosez's formula", "known_error": "In our tests on ten bulk crystals with gaps over 1.5 eV in r²SCAN, a main entry was typically 16% from the measured one and 0.6 to 1.3 times it, but three or four times off against films of AlN and GaN, and other entries were rougher."}, "notes": ["r is in Voigt's notation, with x, y and z along a, b and c. Symmetry gives the entries that aren't listed, and all change sign in the inverted crystal.", "Each largest value is over all polarisations of the light and directions of the field. The field's sense, which isn't given, is the one that makes r positive, and its parts' signs follow that.", "A field E changes the refractive index n by −n³rE/2.", "The remaining notes are on the crystal's structure and ground state.", "The gap in r²SCAN is typically 20 to 30% too narrow, by our tests."], "caution": "The crystal's structure or ground state is in some doubt; see the notes after the results.", "structure": {"cell": {"a": 2.97, "c": 8.571}, "sites": [["Be", "2a", 0, 0, 0], ["C", "2c", 0, 0.5, 0.25], ["N", "4f", 0, 0.5, 0.1076]], "relaxed_in": "r²SCAN", "starting_structure": "a calculated one from the Alexandria database"}, "values": {"largest_r_pm_per_V": 0.42, "largest_n3r_pm_per_V": 2.82, "largest_n3r_over_the_permittivity_along_the_field_pm_per_V": 0.61, "of_the_largest_r": {"light_polarised": "at θ = 56° from z and φ = 0° from x", "field": "at θ = 53° from z and φ = 180° from x", "electrons_part_pm_per_V": 0.02, "ions_part_pm_per_V": 0.4, "clamped_permittivity_along_the_field": 6.6, "vibrations_that_give_most": [{"frequency_cm-1": 368, "part_pm_per_V": 0.2, "kinetic_energy": "95% on N"}, {"frequency_cm-1": 727, "part_pm_per_V": 0.15, "kinetic_energy": "45% on N, 36% on C and 19% on Be"}, {"frequency_cm-1": 536, "part_pm_per_V": 0.11, "kinetic_energy": "57% on Be and 40% on C"}]}, "of_the_largest_n3r": {"light_polarised": "at θ = 34° from z and φ = 0° from x", "field": "at θ = 71° from z and φ = 180° from x", "refractive_index": 1.994, "r_pm_per_V": 0.36, "electrons_part_pm_per_V": -0.17, "ions_part_pm_per_V": 0.53, "vibrations_that_give_most": [{"frequency_cm-1": 368, "part_pm_per_V": 0.23, "kinetic_energy": "95% on N"}, {"frequency_cm-1": 727, "part_pm_per_V": 0.18, "kinetic_energy": "45% on N, 36% on C and 19% on Be"}]}, "of_the_largest_n3r_over_the_permittivity": {"light_polarised": "at θ = 32° from z and φ = 1° from x", "field": "at θ = 85° from z and φ = 179° from x", "refractive_index": 2.018, "r_pm_per_V": 0.33, "electrons_part_pm_per_V": -0.22, "ions_part_pm_per_V": 0.55, "clamped_permittivity_along_the_field": 4.46, "vibrations_that_give_most": [{"frequency_cm-1": 368, "part_pm_per_V": 0.24, "kinetic_energy": "95% on N"}, {"frequency_cm-1": 727, "part_pm_per_V": 0.19, "kinetic_energy": "45% on N, 36% on C and 19% on Be"}]}, "r_pm_per_V": {"r13": 0.37, "r51": -0.36}, "electrons_parts_pm_per_V": {"r13": 0.5, "r51": 0.26}, "ions_parts_pm_per_V": {"r13": -0.13, "r51": -0.62}, "refractive_indices_for_light_polarised": {"across c": 1.627, "along c": 2.277}}, "ground_state": {"method": "r²SCAN", "program": "dft", "energy_above_hull_meV_per_atom": 57, "magnetic_order": "none"}, "notes_on_the_results": {"notes": ["The electrons' response keeps r²SCAN's own gap, which is about 4.1 eV on its k-mesh, though a mesh can miss the band edges. The cell is clamped, as above its acoustic resonances, so the part that a piezoelectric strain adds is left out.", "The remaining notes are on the crystal's structure and ground state.", "The crystal lies 57 meV per atom above another structure of this formula, one from our own calculations in space group Cmc2_1."]}, "run_times": {"this_property": ["r²SCAN DFPT Raman tensors and χ⁽²⁾ with their ground state (4 atoms, 72 k-points, 576-point k-mesh for the density and further k-points of its own for the field's response): 15 s on 16 vCPUs (AMD EPYC).", "r²SCAN DFPT Γ-point phonons, permittivity and Born charges with their ground state (4 atoms, 243 k-points, further k-points of its own for the field's response): 11 s on 4 vCPUs (AMD EPYC).", "Together these used 4.7 vCPU-minutes."]}}